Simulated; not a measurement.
{"material": "amorphous Sb₅₂Te₄₈", "family": "selector and phase-change alloys", "design": {"base": "Te", "second": "Sb", "second_percent": 52, "third": null, "third_percent": 0, "fourth": null, "fourth_percent": 0}, "nominal_atomic_percent": {"Sb": 52.0, "Te": 48.0}, "method": "One cell of this glass, which learned potentials quenched from the melt and DFT then relaxed. One cell's values scatter about the glass's. The melts were cooled under a load, which was chosen to bring six trial glasses near their measured densities. So fast a quench leaves more disorder than a real glass has, and the composition may really crystallise or unmix. VASP then calculated the cells in r²SCAN+rVV10 at one k-point, without spin. A cell counts as relaxed if no force is over 0.15 eV/Å. A learned potential proposes how the ions follow a strain or a field, and directions in which it slides are pinned. That can leave one cell's modulus a fifth too high. The moduli are Voigt's averages, an upper bound. Neighbours are counted within 0.4 Å of the sum of their covalent radii but not across four-membered rings, and their means are over the atoms. The mean bond length averages each kind of bond's median. The formation energy is from the elements' crystals and molecules, whose runs had their own cutoff and k-meshes, with no correction. The electrons' responses are plain r²SCAN's. The spectrum is of independent electrons on a finer mesh, with the empty bands raised by HSE06's shift. Tauc's line is fitted where α is 100,000 to 400,000 per cm. The index is at 1550 nm, from that spectrum alone. The index leaves out the defects' absorption, below the Tauc gap or under 0.25 eV in r²SCAN. A nearly gapless cell's index can be a fifth from the others'.", "check_against_measurements": {"summary": "Against measurements on chalcogenide films and glasses, this method's mean error, and its root-mean-square error in a change, were: density 3% low and 4% (32 cases, and 1 with no value); Young's modulus 14% low and 20% (32 cases); index 7% high and 11% (18 cases); dielectric constant κ 4% high and 24% (8 cases, and 2 with no value); Tauc gap 22% low and 29% (27 cases). Over amorphous materials of all sorts, they were 1% high and 2% for 50 bond lengths, and 1% high and 13% for 53 coordination numbers. Between like materials the Tauc gap did no better than predicting no change. There were too few cases to judge dielectric constant κ. No formation energy or thermal conductivity was compared.", "properties": {"density": {"bar": "met", "least_change_taken_as_resolved": "10%"}, "Young's modulus": {"bar": "missed, with an error in a change of 20%, against a bar of 13% and 44% for predicting no change", "least_change_taken_as_resolved": "22%"}, "refractive index": {"bar": "missed, with an error in a change of 11%, against a bar of 3.5% and 22% for predicting no change", "least_change_taken_as_resolved": "13%"}, "mean bond length": {"bar": "missed, with an error in a change of 2.7% among films, against a bar of 2% and 22% for predicting no change", "least_change_taken_as_resolved": "4%"}, "mean coordination number": {"bar": "missed, with an error in a change of 13% (15% among films), against a bar of 10% and 69% for predicting no change", "least_change_taken_as_resolved": "17%"}}, "failed": {"Tauc gap, between like materials": "an error in a change of 29%, against a bar of 9% and 24% for predicting no change"}}, "atoms_in_the_cell": {"Sb": 52, "Te": 48}, "density_g_per_cm3": 6.108, "youngs_modulus_gpa": 24.257, "mean_coordination": 2.84, "mean_bond_length_angstrom": 2.916, "formation_energy_ev_per_atom": 0.034, "refractive_index": 5.77, "bulk_modulus_gpa": 21.204, "shear_modulus_gpa": 9.263, "hse06_gap_between_levels_at_gamma_ev": 0.279, "failures": ["It gave no response to a field. Its gap in r²SCAN is under 0.25 eV, which is too narrow for a finite field."], "structure_from_the_learned_potential": {"cubic_cell_side_angstrom": 14.937, "positions_angstrom": {"Sb": [[1.462, 8.491, 0.724], [11.058, 7.42, 13.082], [1.954, 7.0, 4.825], [3.946, 8.663, 2.247], [12.306, 8.162, 10.536], [11.46, 2.819, 6.444], [13.86, 13.152, 10.615], [0.193, 13.717, 3.802], [8.485, 12.927, 3.659], [6.615, 0.514, 14.866], [5.372, 4.538, 13.332], [9.078, 14.91, 1.428], [4.499, 5.51, 8.845], [8.327, 4.811, 1.758], [14.312, 10.122, 4.88], [14.417, 3.054, 3.062], [3.618, 11.187, 4.261], [2.904, 1.621, 10.283], [9.15, 9.646, 12.824], [10.603, 4.83, 8.763], [9.315, 9.294, 9.15], [0.001, 9.116, 11.375], [5.349, 4.719, 4.389], [4.001, 0.42, 3.386], [4.888, 10.332, 8.328], [3.19, 2.976, 14.444], [11.101, 1.567, 3.864], [8.841, 7.644, 1.122], [9.522, 10.088, 4.982], [6.105, 11.205, 5.825], [10.903, 2.242, 14.831], [10.002, 2.526, 10.413], [2.191, 5.267, 0.996], [13.922, 2.077, 9.046], [12.799, 4.937, 4.752], [5.355, 12.934, 11.613], [12.291, 12.107, 14.273], [3.865, 7.85, 10.528], [7.372, 5.636, 8.344], [14.716, 6.048, 6.662], [13.067, 8.496, 6.937], [11.857, 8.081, 2.179], [11.916, 3.645, 12.375], [2.526, 2.161, 6.216], [9.477, 13.419, 11.304], [8.668, 14.556, 7.412], [5.719, 10.186, 0.446], [1.315, 4.241, 12.348], [4.528, 0.011, 8.322], [13.598, 1.371, 0.571], [2.684, 12.988, 0.014], [6.481, 14.047, 5.465]], "Te": [[4.623, 6.989, 5.949], [14.3, 1.188, 5.171], [11.156, 4.585, 1.677], [14.158, 1.95, 11.892], [9.676, 10.922, 0.356], [5.362, 2.504, 1.698], [12.669, 13.961, 1.814], [11.342, 14.616, 13.053], [7.623, 12.847, 13.44], [1.296, 7.374, 9.521], [7.551, 8.22, 7.199], [8.672, 5.882, 10.876], [2.015, 9.62, 6.18], [0.709, 14.766, 8.88], [0.165, 12.47, 13.071], [3.812, 10.736, 13.271], [8.554, 2.402, 6.945], [2.239, 3.948, 3.817], [7.399, 8.99, 3.086], [1.709, 0.535, 1.684], [5.28, 2.722, 6.714], [6.9, 7.973, 13.906], [6.838, 0.086, 9.941], [14.833, 10.895, 9.189], [6.968, 10.579, 10.276], [0.987, 11.204, 1.717], [7.825, 2.611, 13.466], [13.152, 5.482, 9.813], [11.726, 10.736, 3.215], [8.319, 1.873, 3.345], [10.656, 13.991, 5.173], [1.61, 3.691, 8.436], [3.162, 6.608, 13.042], [8.181, 5.371, 4.528], [11.432, 11.211, 11.462], [10.973, 7.441, 5.306], [5.041, 6.122, 1.701], [10.631, 11.213, 7.61], [11.424, 0.395, 9.103], [3.905, 0.156, 12.857], [2.615, 13.559, 5.501], [12.959, 8.916, 14.536], [13.856, 12.523, 6.227], [5.298, 3.444, 10.723], [14.555, 4.879, 14.491], [3.253, 12.478, 9.346], [14.635, 7.299, 2.75], [5.065, 13.043, 1.944]]}}, "structure_relaxed_by_dft": {"cubic_cell_side_angstrom": 15.017, "positions_angstrom": {"Sb": [[1.422, 8.466, 0.617], [11.083, 7.517, 13.218], [1.933, 7.124, 5.025], [3.863, 8.65, 2.194], [12.39, 8.194, 10.693], [11.561, 2.949, 6.419], [13.934, 13.313, 10.634], [0.287, 13.706, 3.889], [8.644, 12.987, 3.666], [6.632, 0.405, 14.958], [5.434, 4.496, 13.44], [9.147, 0.022, 1.431], [4.479, 5.556, 9.011], [8.259, 4.979, 1.679], [14.367, 10.221, 5.03], [14.444, 2.927, 3.103], [3.545, 11.24, 4.386], [2.859, 1.491, 10.471], [9.302, 9.835, 12.902], [10.659, 4.948, 8.882], [9.401, 9.27, 9.076], [15.003, 9.234, 11.581], [5.304, 4.687, 4.426], [4.027, 0.308, 3.362], [5.043, 10.273, 8.324], [3.17, 2.946, 14.476], [11.098, 1.648, 3.847], [8.909, 7.764, 1.083], [9.528, 10.251, 4.898], [6.118, 11.236, 5.792], [10.976, 2.299, 14.887], [10.093, 2.569, 10.437], [2.136, 5.2, 0.945], [14.076, 2.116, 8.975], [12.825, 5.041, 4.732], [5.413, 12.92, 11.638], [12.584, 12.331, 14.363], [3.953, 7.943, 10.708], [7.321, 5.634, 8.44], [14.703, 6.072, 6.74], [13.064, 8.499, 6.987], [12.036, 8.159, 2.209], [11.989, 3.716, 12.424], [2.568, 2.274, 6.271], [9.599, 13.49, 11.397], [8.783, 14.645, 7.416], [5.665, 10.174, 0.399], [1.233, 4.401, 12.437], [4.494, 14.951, 8.477], [13.717, 1.506, 0.504], [2.65, 12.835, 14.944], [6.588, 14.057, 5.396]], "Te": [[4.668, 6.987, 5.999], [14.266, 1.029, 5.16], [11.059, 4.527, 1.756], [14.239, 2.032, 11.897], [9.968, 11.037, 0.368], [5.277, 2.432, 1.635], [12.862, 14.108, 1.732], [11.394, 14.726, 13.183], [7.654, 12.86, 13.503], [1.345, 7.488, 9.783], [7.596, 8.16, 7.174], [8.747, 5.985, 10.904], [2.015, 9.66, 6.403], [0.708, 14.83, 8.856], [0.233, 13.366, 13.139], [3.765, 10.685, 13.211], [8.632, 2.43, 6.962], [2.163, 3.943, 3.951], [7.346, 9.111, 2.962], [1.729, 0.306, 1.689], [5.347, 2.604, 6.647], [7.002, 8.053, 13.955], [6.849, 0.026, 9.968], [14.816, 10.968, 9.311], [7.157, 10.609, 10.289], [0.96, 11.131, 1.606], [7.896, 2.523, 13.597], [13.234, 5.553, 10.009], [11.905, 10.825, 3.255], [8.313, 1.877, 3.337], [10.754, 14.122, 5.197], [1.637, 3.673, 8.6], [3.238, 6.62, 13.197], [8.108, 5.416, 4.449], [11.52, 11.341, 11.463], [11.039, 7.51, 5.219], [4.97, 6.115, 1.726], [10.585, 11.257, 7.493], [11.476, 0.394, 9.14], [3.976, 0.052, 12.909], [2.67, 13.641, 5.604], [13.077, 9.003, 14.592], [14.001, 12.554, 6.465], [5.262, 3.414, 10.818], [14.523, 5.019, 14.547], [3.281, 12.396, 9.35], [14.739, 7.366, 2.76], [5.108, 12.998, 2.012]]}}, "run_times": ["melt and quench on a learned NEP in LAMMPS, and an anneal on PET-MAD-S 1.6, 6 runs (100 atoms): 1,256 to 1,446 s each on 4 vCPUs (AMD EPYC, Intel Xeon).", "r²SCAN+rVV10 relaxation in VASP, 6 runs (100 atoms): 564 to 2,277 s each on 16 vCPUs (AMD EPYC, Intel Xeon).", "r²SCAN response to a field in VASP, with no result, 3 runs: 102 to 160 s each on 16 vCPUs (AMD EPYC).", "r²SCAN+rVV10 elastic constants in VASP, 5 runs (100 atoms): 1,213 to 2,089 s each on 16 vCPUs (AMD EPYC, Intel Xeon).", "HSE06 levels in VASP, 4 runs (100 atoms): 169 to 195 s each on 16 vCPUs (AMD EPYC, Intel Xeon).", "r²SCAN optical spectrum in VASP, 4 runs (100 atoms): 436 to 1,262 s each on 16 vCPUs (AMD EPYC, Intel Xeon).", "r²SCAN response to a field in VASP (100 atoms): 10,196 s on 16 vCPUs (AMD EPYC).", "r²SCAN+rVV10 elastic constants in VASP, with no result: 1,994 s on 16 vCPUs (AMD EPYC)."]}